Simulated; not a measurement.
{"formula": "BaSrAm2O6", "space_group": "P2_1/m", "property": "refractive index and optical absorption", "method": {"name": "r²SCAN by independent particles, moved to HSE06's gap, without excitons, local fields, phonons or spin–orbit coupling", "program": "dft", "known_error": "We have no test on magnets, and in our tests on 54 other crystals with direct gaps over 1.2 eV, it missed the refractive index measured below the gap by 3% on average."}, "notes": ["Spin–orbit coupling, which is left out, splits a partly filled f shell, and may change the gap and this spectrum markedly.", "The onsets share the error of HSE06's gap. We have no test on such magnets, and in our tests on four magnetic dioxides of actinides HSE06 missed the measured gap by 0.3 eV on average.", "Coordinates of k are in the reciprocal axes of the conventional cell.", "The remaining notes are on the crystal's structure and ground state.", "Rough estimates, from structures that learned potentials relaxed, put some other structures of this formula higher, and DFT didn't calculate them.", "Nearly all the compounds of Am from which the hull is built are copies of like elements' compounds, so a missing competing phase is likelier than usual.", "A partly filled 5f shell has several states in r²SCAN, and a calculation can end in one that is up to 0.1 eV per atom above the lowest, with another gap and another ranking of the magnetic orders. In our tests against measurement, r²SCAN bound trivalent americium too weakly, by about 0.8 eV for each Am atom, and tetravalent by 0.4. So it can make americium divalent where it really isn't.", "r²SCAN puts the filled 5f levels of americium too high and the empty ones too low, so the real gap may be much wider than r²SCAN's, as it was by 1.5 to 2 eV in our tests of three dioxides.", "r²SCAN can choose the wrong magnetic order, or give one to a crystal that really has none."], "caution": "Some of these results are doubtful; see the notes after them.", "values": {"refractive_index_at_long_wavelengths": 2.29, "electronic_permittivity": 5.26, "refractive_index_at_589_nm": 2.54, "refractive_index_at_589_nm_by_polarisation": {"along b": 2.12, "at 11° from c": 2.66, "at 11° from a": 2.8}, "birefringence_at_long_wavelengths": 0.381, "birefringence_at_589_nm": 0.676, "abbe_number": null, "onset_of_direct_absorption_at_1_per_μm_eV": 2.79, "onset_above_band_gap_eV": 0.38, "onset_of_direct_absorption_at_10_per_μm_eV": 2.85, "direct_absorption_at_589_nm_per_μm": 0, "efficiency_of_an_ideal_solar_cell_0.5_μm_thick_by_direct_absorption_percent": 6.4}, "structure": {"cell": {"a": 6.115, "b": 8.557, "c": 6.181, "beta": 89.84}, "sites": [["Ba", "2e", 0.0062, 0.25, 0.5311], ["Sr", "2e", 0.4903, 0.25, 0.0383], ["Am", "2a", 0, 0, 0], ["Am", "2d", 0.5, 0, 0.5], ["O", "2e", 0.5762, 0.25, 0.4559], ["O", "2e", 0.9032, 0.25, 0.9921], ["O", "4f", 0.2218, 0.0385, 0.2917], ["O", "4f", 0.2835, 0.0523, 0.7984]], "relaxed_in": "r²SCAN", "starting_structure": "a guess, made by putting other elements into another crystal's structure, with its cell estimated from like compounds, by learned potentials and a fit to DFT's volumes"}, "ground_state": {"method": "r²SCAN", "program": "dft", "energy_above_hull_meV_per_atom": 14, "magnetic_order": "antiferromagnetic"}, "notes_on_the_results": {"notes": ["Every transition is moved up by 1.86 eV, which makes the least direct gap 2.69 eV, as in HSE06. The band gap in HSE06 is 2.40 eV, and without phonons nothing is absorbed between the two.", "The transition across r²SCAN's least direct gap, at the zone-boundary point k = (0, 0.5, 0), is forbidden or nearly so: its Kane energy 2|p|²/m is under 0.01 eV. No transition at that point up to 3.0 eV higher has a mean Kane energy of 1 eV.", "Some polarisation reaches 1 per μm at 2.76 eV, and at 2.88 eV all of them do, a spread of 0.11 eV. The first polarisation lies at 40° from a and the last along b, 90° apart.", "Up to 10 eV, the mean ε₂, smoothed by 0.1 eV, has peaks of 10 at 3.1 eV and 4.1 at 7.5 eV.", "The mean index rises by 0.3746 from 656 to 486 nm, for an Abbe number of 4.1, which doesn't count, since the crystal absorbs at or near those wavelengths.", "Sunlight (AM1.5G) offers 7.4 mA/cm² above the band gap of 2.40 eV, of which a film 500 nm thick on a mirror, with no reflection at its front, absorbs 3.3 by direct transitions. With only the radiative loss of a perfect absorber with that gap, a film's efficiency would be 6.4%. That is as uncertain as the absorption near the edge.", "The shift exceeds the gap that it corrects, so the strength of the absorption near the edge is uncertain. Where that absorption is strong, the index is uncertain too, even at long wavelengths. In a magnet one shift for all transitions is crude, and those within an ion's own shell, which colour many such crystals, are missing. With Am, spin–orbit coupling could lower the edge by anything from almost nothing to about 1.2 eV, and no value from this spectrum is corrected for that. If p, d or f levels of Am form a band edge, spin–orbit coupling mixes them, which can brighten a weak or forbidden transition, though not one that parity forbids, and can shrink the spread between polarisations. r²SCAN misplaces the f levels of Am, so the transitions from or to them are unreliable.", "The remaining notes are on the crystal's structure and ground state.", "The ground state's moments on americium are the spins alone, without the orbital moments that spin–orbit coupling brings. The real moments on americium, and their order, may be quite different, or they may vanish."]}, "run_times": {"this_property": ["HSE06 single point with band energies, 2 runs (20 atoms, 24 k-points, spin-polarised): 6.2 min (bands at 6 k-points) and 12 min (bands at 5 k-points) on 16 vCPUs.", "PBEsol+U single point, 2 runs (20 atoms, 8 k-points, spin-polarised): 9 to 12 s each on 4 vCPUs (AMD EPYC).", "PBEsol+U search for the lowest filling of the orbitals (20 atoms, 8 k-points, spin-polarised, light settings): 37 s on 4 vCPUs (AMD EPYC).", "r²SCAN single point with independent-particle optics, 2 runs (20 atoms, 108 k-points, spin-polarised): 52 s (1 k-point for the optics, 95 empty bands) and 28 min (135 empty bands, k·p interpolation between the k-points) on 16 vCPUs (AMD EPYC).", "Together these used 12 vCPU-hours."]}}